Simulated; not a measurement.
{"fragment": "HN(CH3)2", "formula": "C2H7N", "face": "CoSi₂(110)", "about": "Part of a network of reactions for the thermal atomic layer deposition of CoSi2 on itself. The slab was cut from the crystal at rev-vdW-DF2's lattice (a = 5.349 Å), and is 7.6 Å thick, with its lowest 60% of atoms held and Co and Si outermost. In rev-vdW-DF2 its surface energy is 16% above that of the lowest face that was tried, (111), at chemical potentials midway between those of the film's equilibria with its two neighbouring solids. In rev-vdW-DF2's tests of this slab with Cl, CO and an adatom, a finer k-mesh than the energies' moved an energy of adsorption by up to 0.03 eV (1.8%), a wider cell (where the site was the same) by 0.02 eV (1.3%), and more held layers by 0.03 eV (1.8%), where the percentages are of those energies' mean size.", "method": "Plane-wave PAW DFT. rev-vdW-DF2 made the structures and vibrations, from starts that learned potentials proposed, and r²SCAN+rVV10, optB88-vdW and RPBE are single points on those structures. optB88-vdW is close kin to rev-vdW-DF2, so their agreement shows little, and RPBE has no dispersion, so it binds large fragments too weakly. A star marks what is adsorbed. Each fragment is alone in its cell on a clean face, where a film that grows is crowded and rough. Energies are electronic, with no zero-point energy unless they say so. The slab is Co30Si60, with its lowest 54 atoms held, in a cell of 1.21 nm² by 25 Å, with a dipole correction. Its k-mesh is 2×2 shifted for structures and 3×3 shifted for energies, which are extrapolated from a Gaussian smearing of 0.2 eV. Each energy had a search for lower electronic states. rev-vdW-DF2's also tested for a magnet, and the other methods have spin only where it found one. Free molecules and solids were relaxed in rev-vdW-DF2 too, in cells and meshes of their own, and each method has one cutoff for them and the slab. Atoms count as bonded within 1.22 times the sum of their covalent radii plus 0.1 Å, and hollows of different stacking aren't told apart. Wavenumbers are with the slab held still, so by the reduced mass the stretch of a bond to one of its atoms is too low, by up to about half where that atom is much the lighter.", "search": "The learned potential PET-MAD relaxed 112 starts, which were made by docking it at random sites. It then tried 64 changes to the lowest. Another learned potential relaxed 144 more starts. DFT relaxed 4 of the proposed structures.", "known_errors": ["Against 9 binding energies of H, O and small molecules on Ru, Rh and Ir, derived from measurements, the mean absolute error was 0.33 eV (29% of the mean size) in rev-vdW-DF2, 0.49 (43%) in r²SCAN+rVV10, 0.33 (29%) in optB88-vdW and 0.29 (25%) in RPBE. In rev-vdW-DF2, all of them were too strong. RPBE's error is mostly that of NH₃ and two alkanes, which it binds too weakly or not at all. In rev-vdW-DF2, 7 differences between them of over 0.2 eV (0.61 on average) were 25% off, and 100% had the right sign. So rev-vdW-DF2 missed our pass mark (0.2 eV and 25%, with differences under 50% off and 85% right in sign). Trends between faces are barely tested. No measured case had a halogen, a precursor or a large ligand, or was on Mo or a compound.", "A random 75 early fragments were searched again, about three times as hard and from another seed. In rev-vdW-DF2 that found a state over 0.1 eV lower (3% of a mean formation energy) in 6 of them, by at most 0.8 eV. The larger ones among them had had about 50 to 65 starts on PET-MAD, where later ones have 112."], "adsorption_energy_eV": {"reaction": "HN(CH3)2(g) → HN(CH3)2*", "rev-vdW-DF2": -1.25, "r²SCAN+rVV10": -1.38, "optB88-vdW": -1.3, "RPBE": -0.51, "range": "0.87 eV, 78% of their mean size (0.13 eV without RPBE)", "signs": "agree"}, "formation_energy_eV": {"reaction": "2 CH4(g) + NH3(g) → HN(CH3)2* + 2 H2(g)", "rev-vdW-DF2": 0.64, "r²SCAN+rVV10": 0.74, "optB88-vdW": 0.57, "RPBE": 1.68, "range": "1.11 eV, 122% of their mean size (0.17 eV without RPBE)", "signs": "agree"}, "desorption": {"about": "Whole, by detailed balance with an ideal gas, assuming that every collision sticks with no barrier, on 15 sites a nm². It may react sooner. The adsorbate's atoms vibrate harmonically on a rigid slab, with imaginary modes and those under 50 cm⁻¹ raised to that, which understates the entropy of what is loosely bound.", "°C": [200, 300, 400], "rev-vdW-DF2_zero_point_change_on_adsorbing_eV": 0.09, "free_energy_of_adsorption_at_10_Pa_eV": {"rev-vdW-DF2": [0.09, 0.35, 0.61], "r²SCAN+rVV10": [-0.03, 0.23, 0.48], "optB88-vdW": [0.04, 0.3, 0.55]}, "log10_rate_constant_per_s": {"rev-vdW-DF2": [5.0, 7.1, 8.5], "r²SCAN+rVV10": [3.7, 6.0, 7.6], "optB88-vdW": [4.5, 6.6, 8.1], "range": [1.3, 1.1, 0.9]}, "unbound_at_this_structure_or_too_weakly_bound_for_a_rate_in": ["RPBE"]}, "in_rev-vdW-DF2": {"bonded": "N to 1 Co", "bonds_to_the_slab_Å": {"N5–Co(s)": [2.11]}, "own_bonds_Å": {"C1–N5": 1.48, "N5–C7": 1.48}, "bader_charge_e": 0.1, "bader_charges_e": {"C1": 0.3, "N5": -0.96, "C7": 0.3}, "work_function_eV": {"clean": 5.09, "with_it": 4.26}, "d_band_centre_of_the_bonded_atoms_when_clean_eV": -1.17, "largest_move_of_a_slab_atom_Å": 0.2, "wavenumbers_cm-1": "64 79 90 189 227 268 278 374 435 876 990 991 1031 1107 1181 1232 1384 1394 1411 1428 1442 1447 1451 2917 2920 2999 3001 3036 3038 3320", "poses_and_their_eV_above_it_on_the_structures_mesh": [["N to 1 Co", 0.0], ["N to 1 Co", 0.07], ["N to 1 Si", 0.1]], "structure_Å": "C1 0.00 0.00 2.99; H2 0.99 -0.12 2.53; H3 0.06 -0.25 4.07; H4 -0.31 1.05 2.88; N5 -0.98 -0.87 2.31; H6 -0.64 -1.84 2.39; C7 -2.29 -0.81 3.00; H8 -2.71 0.20 2.90; H9 -2.17 -1.05 4.07; H10 -2.98 -1.53 2.54; Co(s) -1.04 -0.69 0.20"}, "run_times": ["a search for a fragment's poses with the learned potential PET-MAD (100 atoms): 621 s on 16 vCPUs (AMD EPYC).", "relaxations with a learned potential, and not DFT (100 atoms): 24 s on one shared H100.", "rev-vdW-DF2 relaxation of a slab, 5 runs (90 to 100 atoms): 25 to 331 s each on 16 vCPUs (AMD EPYC, Intel Xeon).", "rev-vdW-DF2 single point on a slab, with a search for lower electronic states, 3 runs (90 to 100 atoms): 59 to 470 s each on 16 vCPUs (AMD EPYC, Intel Xeon).", "r²SCAN+rVV10 single point on a slab, with a search for lower electronic states, 2 runs (90 to 100 atoms): 132 to 153 s each on 16 vCPUs (AMD EPYC).", "optB88-vdW single point on a slab, with a search for lower electronic states, 2 runs (90 to 100 atoms): 107 to 154 s each on 16 vCPUs (AMD EPYC, Intel Xeon).", "RPBE single point on a slab, with a search for lower electronic states, 2 runs (90 to 100 atoms): 38 to 67 s each on 16 vCPUs (AMD EPYC).", "rev-vdW-DF2 force constants of an adsorbate by finite differences in the DFT code, 2 runs (100 atoms): 633 to 706 s each on 16 vCPUs (AMD EPYC, Intel Xeon)."]}